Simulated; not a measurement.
{"formula": "AuSb2Se", "space_group": "C2/m", "property": "electric field gradients and quadrupole couplings", "method": {"name": "r²SCAN", "program": "dft", "known_error": "These runs use's own PAW data, which differ from the ground state's."}, "notes": ["The gradients are for atoms at rest. Vzz is the tensor's principal value of largest size. A coupling is the size of eQVzz/h, for the isotope's tabulated quadrupole moment Q (Stone, IAEA, INDC(NDS)-0833, 2021).", "Spin–orbit coupling is left out, which can move the gradients at and beside Au and Sb. In our tests it moved some heavy elements' by next to nothing, and Bi's in Bi₂Se₃ by over half."], "caution": "Some of these results are doubtful; see the notes after them.", "values": {"sites": {"Au": {"Vzz_1e21_V_per_m2": -5.27, "asymmetry": 0.11, "Vzz_axis": "at 54° to its shortest bond (to Sb)", "isotope": "197Au", "quadrupole_coupling_size_MHz": 69.7, "highest_NQR_line_MHz": 34.9}, "Sb": {"Vzz_1e21_V_per_m2": 5.7, "asymmetry": 0.0, "isotope": "121Sb", "quadrupole_coupling_size_MHz": 74.8, "highest_NQR_line_MHz": 22.5}, "Se": {"Vzz_1e21_V_per_m2": 2.7, "asymmetry": 0.82}}}, "structure": {"cell": {"a": 6.962, "b": 4, "c": 7.36, "beta": 107.78}, "sites": [["Au", "2a", 0, 0, 0], ["Sb", "4i", 0.2593, 0, 0.7737], ["Se", "2d", 0, 0.5, 0.5]], "relaxed_in": "r²SCAN", "starting_structure": "a calculated one from the Alexandria database"}, "ground_state": {"method": "r²SCAN", "program": "dft", "energy_above_hull_meV_per_atom": 110, "magnetic_order": "none"}, "notes_on_the_results": {"notes": ["At Au, a coarser mesh of k-points changes the gradient by 12%.", "By Löwdin's projections in the DFT code, Au's d orbitals hold 9.57 electrons, and dxy + dx²−y² − (dxz + dyz)/2 − dz² is +0.01, with z along the axis of Vzz. These counts move charge from anions to cations, so they compare only between sites with like neighbours, and to about 0.03 electron. A positive imbalance makes Vzz more positive, but uneven p orbitals, which aren't counted, often outweigh it.", "The gradient at Au is less sure than the known error says. Those of linear gold(I) were 11 to 38% too small, and those of square-planar gold(III) up to 1.9 mm/s off, most of all where the measured one is near zero.", "At Sb and Se, a coarser mesh of k-points may change the gradient by up to a quarter, or by 0.04 × 10²¹ V/m² where it is small.", "Where the asymmetry is near 1, Vzz's sign and axis say little.", "The remaining notes are on the crystal's structure and ground state.", "The crystal's structure is within 0.1 Å of space group R-3m."]}, "run_times": {"this_property": ["r²SCAN single point with electric field gradients (4 atoms, 10,192 k-points): 40 s on 16 vCPUs (Intel Xeon).", "r²SCAN single point with electric field gradients on a coarser k-mesh as a check (4 atoms, 4,410 k-points): 2.7 min on 4 vCPUs (Intel Xeon).", "r²SCAN single point (4 atoms, 2,312 k-points): 9 s on 16 vCPUs (AMD EPYC).", "Together these used 24 vCPU-minutes."]}}